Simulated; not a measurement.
{"formula": "Pr5Si3", "space_group": "I4/mcm", "property": "electric field gradients and quadrupole couplings", "method": {"name": "r²SCAN", "program": "our DFT code", "known_error": "In our tests on 74 crystals, none a known magnet or with a U, 83 quadrupole couplings lay typically 10% from the measured ones, but small ones can be far off, and in four salts with nearly degenerate d orbitals Fe's Mössbauer splittings were mostly 1.6 to 3 times too large."}, "notes": ["The gradients are for atoms at rest. Vzz is the tensor's principal value of largest size. A site's number counts its element's sites in the structure's order.", "The gradients are those of the magnetic state, whose order, uneven filling of the orbitals or slight distortion can give a site a gradient or an asymmetry that the structure's symmetry forbids. Where it makes a site's atoms differ, the largest is given.", "In our tests on five metals of lanthanides with 4f in the core, each relaxed in both codes, our DFT code's and VASP's gradients at atoms other than the lanthanide and Pt differed by up to a quarter, and small ones and their asymmetries by more.", "The remaining notes are on the crystal's structure and ground state.", "Pr is calculated as trivalent, with its 4f electrons held in the core, so their moment and levels are left out. Its PAW file is pslibrary's, regenerated with an added f projector that was set by agreement with VASP.", "r²SCAN can give a metal moments that are too large, or that the real one lacks, and can choose the wrong order."], "caution": "The crystal's structure or ground state is in some doubt; see the notes after the results.", "values": {"sites": {"Pr1": {"Vzz_1e21_V_per_m2": null}, "Pr2": {"Vzz_1e21_V_per_m2": null}, "Si1": {"Vzz_1e21_V_per_m2": 0.31, "asymmetry": 0.0, "Vzz_axis": "along c (towards a neighbouring Pr)"}, "Si2": {"Vzz_1e21_V_per_m2": 2.66, "asymmetry": 0.45, "Vzz_axis": "at right angles to c (towards a neighbouring Si)"}}}, "structure": {"cell": {"a": 7.902, "c": 14.034}, "sites": [["Pr", "4c", 0, 0, 0], ["Pr", "16l", 0.1779, 0.6779, 0.146], ["Si", "4a", 0, 0, 0.25], ["Si", "8h", 0.3871, 0.8871, 0]], "relaxed_in": "r²SCAN", "starting_structure": "a calculated one from the Materials Project"}, "ground_state": {"method": "r²SCAN", "program": "our DFT code", "energy_above_hull_meV_per_atom": 0, "magnetic_order_without_4f_moments": "ferromagnetic"}, "notes_on_the_results": {"notes": ["In 10²¹ V/m², Vzz comes out as +14.1 (asymmetry 0.00) at Pr1 and +10.6 (asymmetry 0.31) at Pr2. That isn't given as a value, since the 4f electrons are frozen as a round shell, which leaves out their own gradient.", "By Löwdin's projections, Si1's p orbital along the axis of Vzz holds 1.09 electrons, and the two across it 1.07 each on average; Si2's p orbital along the axis of Vzz holds 0.89 electrons, and the two across it 1.08 each on average. These counts move charge from anions to cations, so they compare only between sites with like neighbours, and to about 0.03 electron. In our tests an imbalance of under 0.2 electron followed the gradient poorly.", "The remaining notes are on the crystal's structure and ground state.", "Learned potentials relaxed some other structures of this formula and put them higher, and DFT didn't calculate them, so one may still be lower."]}, "run_times": {"this_property": ["Our DFT code, r²SCAN single point with electric field gradients, 2 runs (16 atoms, spin-polarised): 36 s (200 k-points) and 70 s (432 k-points) on 16 vCPUs (AMD EPYC).", "Our DFT code, r²SCAN single point (16 atoms, 200 k-points, spin-polarised): 42 s on 16 vCPUs (AMD EPYC).", "Together these used 39 vCPU-minutes."]}}